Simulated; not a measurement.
{"formula": "Ca3(BH4)3(BO3)", "space_group": "Cmc2_1", "property": "barrier to an ion's migration", "of": {"ion": "Ca", "charge": 2, "mechanism": "vacancy", "path": "the easiest"}, "method": {"name": "HSE06 in a supercell, on paths from nudged elastic bands in the learned potential PET-MAD", "program": "The DFT code, with UPET 0.3.1 and ASE 3.30 for the paths", "known_error": "In our tests on 21 barriers of charged defects in insulators, nearly all of them vacancies, HSE06 missed the measured one by 0.16 eV on average and was too low in 17, where r²SCAN missed by 0.13 eV."}, "notes": ["The barrier is the least energy, above the lowest form of one isolated vacancy, at which the hops that were found join into an endless path. The energy to make the vacancy, its binding to other defects, and zero-point motion are left out.", "The supercell has 88 atoms and repeats every 8.0 Å, with the crystal's lattice held. The vacancy is made by removing Ca²⁺, against a uniform background charge, so no polaron goes with it. The lattice is r²SCAN's, and HSE06's own could give another barrier. The potential has no notion of charge, so its own energies may be those of another charge.", "The potential's own figures come from structures that the learned potential PET-MAD relaxed and DFT didn't. The potential was trained on r²SCAN, and has no notion of charge.", "HSE06 samples the supercell's whole zone with one special k-point.", "An element's sites are numbered in the order in which the structure lists them.", "The search follows a limited number of forms and hops, and can miss a lower path.", "Fixed settings of the search for hops, unless a run says otherwise: BFGS relaxes the defect's forms to 0.015 eV/Å or for 150 steps, whichever comes first. Each hop is first relaxed halfway along, in up to 5 of the roomiest ways past the atoms in between. Only hops that may bear on a barrier, and a few more, get a band, by one of those ways. Another way gets one only if its middle lies below that band's top, so a lower way can be missed. A band starts with 5 to 9 images between its ends, and has springs of 1 eV/Å² and the improved tangent. FIRE moves it to 0.3 eV/Å or for 25 steps, and then, with its top image climbing and looser limits for the others, to 0.04 eV/Å or for 80 steps. A band that passes a resting place is split there. A top image that hasn't settled is then moved on its own, by BFGS. A hop is given up if its ends relax to other places, if over 0.12 eV/Å is left on its top image, or if an atom jumps over 2.2 Å between images. In a larger cell BFGS relaxes each form and saddle to 0.01 eV/Å or for 110 steps, with a saddle kept from moving along its unstable mode, or along its band if none is found. It counts as lost there if its fastest atom's distance to one of its 4 nearest neighbours changes by over 0.3 Å. Any band still running 120 minutes into the search is stopped, and so is any relaxation at 180 minutes.", "Fixed settings of the denser bands in PET-MAD: up to 12 hops that still have no saddle, and may decide the easiest path or the barrier that was asked for, get such bands from two starts, and keep the lower. Those have 7 to 35 images between their ends, whatever number the run has set, and springs of 5 eV/Å². FIRE moves them whole for up to 250 steps, and only then do their top images climb, by BFGS. They are given up 220 minutes into the search, and in this potential the search's other two limits on time are 180 minutes longer than usual.", "Fixed settings of DFT's correction of a hop: it takes up to 10 quasi-Newton steps, which start from the potential's force constants and move no atom over 0.2 Å. They end once the next is predicted to change the energy by under 0.02 eV, or 0.06 after the last that is allowed, and that change is added. A saddle whose first forces reach 0.15 eV/Å (rms) is also tested by a step off it, if any step is left. HSE06 takes its own such steps after the semilocal functional's, from that one's geometry and force constants wherever it has settled the cell.", "The remaining notes are on the crystal's structure and ground state.", "The gap in r²SCAN is typically 20 to 30% too narrow, by our tests."], "caution": "Some of these results are doubtful; see the notes after them.", "structure": {"cell": {"a": 8.937, "b": 7.999, "c": 11.748}, "sites": [["Ca", "4a", 0, 0.0793, 0], ["Ca", "8b", 0.2318, 0.2217, 0.2684], ["H", "4a", 0, 0.3508, 0.7928], ["H", "4a", 0, 0.4105, 0.3339], ["H", "8b", 0.1088, 0.4879, 0.1932], ["H", "8b", 0.1245, 0.2405, 0.4523], ["H", "8b", 0.1623, 0.3356, 0.979], ["H", "8b", 0.1799, 0.1238, 0.5945], ["H", "8b", 0.2442, 0.3575, 0.5643], ["B", "4a", 0, -0.001, 0.7758], ["B", "4a", 0, 0.4931, 0.754], ["B", "8b", 0.2235, 0.2213, 0.5216], ["O", "4a", 0, 0.1233, 0.1932], ["O", "8b", 0.1329, 0.0485, 0.8241]], "relaxed_in": "r²SCAN", "starting_structure": "a calculated one from the Materials Project"}, "values": {"barrier_eV": 1.36, "path_crosses_the_crystal": "in the ac plane", "hops_calculated_in_DFT": [{"between": "Ca1 and Ca2", "length_Å": 3.96, "saddle_above_the_lowest_form_eV": 1.1}, {"between": "Ca1 and Ca2", "length_Å": 3.94, "saddle_above_the_lowest_form_eV": 1.36}, {"between": "Ca1 and Ca2", "length_Å": 4.18, "saddle_above_the_lowest_form_eV": 1.71}], "energy_above_the_lowest_form_eV": {"Ca1": 0.0, "Ca2": 0.19}, "neighbours_of_the_moving_ion": {"at_the_limiting_saddle": "1 O at 2.08 Å and 6 H at 2.29 to 2.48 Å", "nearest_other_atom_there": "B at 2.51 Å", "nearest_O_there_had_they_not_moved": "1.86 Å", "nearest_O_when_it_is_on_its_lattice_site": "3 at 2.30 to 2.43 Å"}, "by_the_learned_potential_alone": {"barrier_without_size_correction_eV": 1.67, "energies_along_the_limiting_hop_without_size_correction_eV": [0.0, 0.12, 0.5, 1.22, 1.67, 1.54, 0.98, 0.35, 0.23], "limiting_hop_bows_by_Å": 1.1}}, "ground_state": {"method": "r²SCAN", "program": "dft", "energy_above_hull_meV_per_atom": 0, "magnetic_order": "none"}, "notes_on_the_results": {"notes": ["As the potential relaxes it in this supercell, without DFT, the vacancy is lowest at Ca1. It is 0.23 eV higher at Ca2.", "The barrier isn't corrected for the strain between the defect and its periodic copies, which is often worth 0.1 eV. The potential's correction, from a cell of 176 atoms (12.0 Å), wasn't applied, since not every form and saddle could be followed into that cell. With the larger cell's energies, the potential's own barrier would go from 1.67 to 1.51 eV. No elastic band was run there, and its forms and saddles were only relaxed again, so one of them may have turned into another.", "For comparison, r²SCAN by the DFT code puts the limiting saddle 1.43 eV above the same form of the vacancy, in the same supercell, where HSE06 has 1.36.", "On the vacancy as r²SCAN had relaxed it, HSE06 found forces of 0.08 eV/Å (rms), for which the change from relaxing, under 0.02 eV, was only estimated. On the saddle as r²SCAN had relaxed it, HSE06 found forces of 0.10 eV/Å (rms), and took 1 step, which moved atoms by up to 0.04 Å.", "Of 7 candidate hops, the potential has a finished band for 6. With no correction for the cell's size, it has the limiting hop's top at 1.67 eV. The lowest hops that this calculation left to the potential are one from Ca2 to Ca2, of 4.01 Å in the ab plane, with its top at 2.05 eV; one from Ca1 to Ca2, of 4.89 Å, at 2.17 eV; one from Ca2 to Ca2, of 4.14 Å along a, at 2.18 eV. Those with no finished band include one from Ca2 to Ca2, of 4.79 Å along a, whose roughly relaxed middle lies at 2.70 eV.", "HSE06's barrier was sought only for the easiest path. In the semilocal functional, the easiest path takes 1.43 eV, and joining hops into one network in all three directions takes 1.80 eV, by a calculation that rests partly on structures which only the potential relaxed.", "In the supercell the potential has 2.05 eV for the saddle that limits its own easiest path, and on the same structures, with no atom moved, a second potential, PET-OMat, has 1.99 eV."]}, "run_times": {"this_property": ["HSE06 single point, 8 runs: from 14 s (44 atoms, 8 k-points) to 45 s (87 atoms, 1 k-point, charged cell) on 16 vCPUs, summing to 3.1 min.", "r²SCAN single point, 13 runs: from 8 s (44 atoms, 8 k-points) to 14 s (87 atoms, 1 k-point, charged cell) on 4 vCPUs, summing to 2.5 min.", "The learned potential PET-MAD, relaxations and nudged elastic bands for a vacancy's hops, then single points of the smaller cell in PET-OMat (87 atoms, at least 6 paths, minima and saddles relaxed again with 175 atoms): 20 min on 16 vCPUs (AMD EPYC).", "The learned potential PET-MAD, finite-difference Hessian to precondition DFT's steps, 5 runs (87 atoms): 76 s to 1.9 min each on 4 vCPUs, summing to 7.8 min.", "Together these used 6.8 vCPU-hours."]}}